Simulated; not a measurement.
{"material": "amorphous Si₅₃B₄₇ oxide", "family": "silicate glasses and oxynitrides", "design": {"base": "Si", "second": "B", "second_percent": 47, "third": null, "third_percent": 0, "fourth": null, "fourth_percent": 0, "nitrogen": 0}, "nominal_atomic_percent": {"B": 17.0, "O": 63.83, "Si": 19.17}, "method": "One cell of this glass, which learned potentials quenched from the melt and DFT then relaxed. One cell's values scatter about the glass's. Springs kept the hot anions from pairing. So fast a quench leaves more disorder than a real glass has, and the composition may really crystallise or unmix. VASP then calculated the cells in r²SCAN+rVV10 at one k-point, without spin. A cell counts as relaxed if no force is over 0.15 eV/Å. A learned potential proposes how the ions follow a strain or a field, and directions in which it slides are pinned. That can leave one cell's modulus a fifth too high. The moduli are Voigt's averages, an upper bound. Neighbours are counted within 1.32 times the cation's usual distance to its three nearest anions, and their means are over the cations. The mean bond length averages each kind of bond's median. The formation energy is from the elements' crystals and molecules, whose runs had their own cutoff and k-meshes, with no correction. The electrons' responses are plain r²SCAN's. The spectrum is of independent electrons on a finer mesh, with the empty bands raised by HSE06's shift. Tauc's line is fitted where α is 30,000 to 200,000 per cm, and no gap is given where it ends well below the cells' lowest transitions. The index is at 633 nm, from ε∞ in a finite field, with that spectrum's dispersion.", "check_against_measurements": {"summary": "Against measurements on dense films and bulk glasses of oxides and oxynitrides, this method's mean error, and its root-mean-square error in a change, were: density 1% low and 5% (45 cases); Young's modulus 18% low and 21% (29 cases); index 1% high and 3% (34 cases); dielectric constant κ 3% low and 37% (76 cases); Tauc gap 13% low and 23% (31 cases, and 1 with no value). Over amorphous materials of all sorts, they were 1% high and 2% for 50 bond lengths, and 1% high and 13% for 53 coordination numbers. No formation energy or thermal conductivity was compared.", "properties": {"density": {"bar": "met", "least_change_taken_as_resolved": "12%"}, "Young's modulus": {"bar": "missed, with an error in a change of 21% (23% among films), against a bar of 11% and 64% for predicting no change", "least_change_taken_as_resolved": "26%"}, "refractive index": {"bar": "missed, with an error in a change of 4.1% among films, against a bar of 3.5% and 19% for predicting no change", "least_change_taken_as_resolved": "7%"}, "dielectric constant κ": {"bar": "missed, with an error in a change of 37% (45% among films), against a bar of 15% and 90% for predicting no change", "least_change_taken_as_resolved": "57%"}, "Tauc gap": {"bar": "missed, with an error in a change of 23%, against a bar of 9% and 39% for predicting no change", "least_change_taken_as_resolved": "26%"}, "mean bond length": {"bar": "missed, with an error in a change of 2.7% among films, against a bar of 2% and 22% for predicting no change", "least_change_taken_as_resolved": "4%"}, "mean coordination number": {"bar": "missed, with an error in a change of 13% (15% among films), against a bar of 10% and 69% for predicting no change", "least_change_taken_as_resolved": "17%"}}}, "atoms_in_the_cell": {"B": 18, "O": 65, "Si": 19}, "density_g_per_cm3": 1.934, "youngs_modulus_gpa": 33.394, "mean_coordination": 3.514, "mean_bond_length_angstrom": 1.517, "formation_energy_ev_per_atom": -2.749, "bulk_modulus_gpa": 21.937, "shear_modulus_gpa": 13.397, "failures": [], "structure_from_the_learned_potential": {"cubic_cell_side_angstrom": 11.475, "positions_angstrom": {"B": [[9.169, 7.824, 3.434], [4.124, 4.721, 0.105], [10.305, 4.876, 6.579], [9.267, 8.499, 11.113], [2.57, 6.454, 4.784], [7.136, 0.566, 9.381], [9.616, 6.674, 9.644], [0.981, 9.758, 8.899], [8.398, 2.479, 10.595], [5.81, 8.107, 2.759], [0.731, 6.591, 3.084], [0.077, 2.168, 1.406], [11.265, 7.733, 8.158], [9.625, 0.815, 5.38], [10.507, 1.964, 9.275], [7.82, 8.911, 1.567], [10.966, 3.636, 7.695], [7.078, 8.47, 6.521]], "O": [[4.663, 3.586, 11.021], [4.052, 3.224, 5.293], [7.91, 2.079, 2.357], [2.563, 10.8, 1.018], [10.572, 8.416, 0.03], [10.989, 8.041, 6.864], [6.197, 4.187, 2.192], [0.003, 5.481, 3.406], [5.11, 8.718, 3.753], [8.262, 7.816, 6.706], [9.012, 6.497, 3.157], [4.001, 9.854, 10.516], [3.55, 7.205, 5.356], [5.991, 7.803, 6.052], [9.795, 5.885, 5.871], [1.837, 7.008, 3.759], [8.934, 7.828, 9.972], [6.948, 9.811, 6.801], [5.602, 1.772, 1.243], [0.158, 4.602, 6.952], [2.85, 4.01, 2.995], [3.671, 1.1, 3.849], [9.77, 8.227, 4.595], [0.752, 3.351, 1.479], [4.928, 5.765, 0.43], [0.695, 8.414, 8.922], [0.243, 9.953, 1.795], [1.345, 0.121, 3.436], [3.986, 11.165, 8.189], [9.836, 1.427, 4.197], [3.069, 2.212, 1.065], [6.484, 8.863, 1.828], [7.612, 0.63, 8.106], [2.339, 5.183, 5.226], [6.222, 11.064, 9.691], [0.252, 7.315, 2.036], [8.392, 0.284, 5.654], [6.024, 2.2, 3.921], [9.282, 5.488, 10.207], [2.463, 0.238, 5.966], [8.72, 8.785, 2.598], [1.559, 10.377, 9.963], [5.038, 0.808, 6.045], [10.601, 6.664, 8.714], [9.432, 10.297, 7.548], [4.129, 9.711, 5.986], [0.661, 1.007, 1.02], [0.619, 10.496, 7.806], [7.964, 3.54, 11.342], [8.267, 9.15, 0.304], [11.412, 2.764, 8.603], [1.613, 2.484, 4.741], [7.516, 5.965, 0.712], [9.413, 3.904, 3.576], [1.797, 8.469, 0.225], [4.231, 1.027, 10.478], [10.688, 0.708, 6.263], [2.802, 4.753, 0.493], [9.708, 2.528, 10.21], [10.256, 2.131, 1.735], [5.845, 6.74, 2.679], [10.45, 0.65, 8.995], [9.64, 3.838, 7.247], [9.864, 4.974, 1.23], [7.504, 1.484, 10.318]], "Si": [[8.04, 10.971, 7.034], [1.232, 11.231, 1.857], [4.42, 2.093, 0.184], [9.33, 2.385, 3.014], [8.673, 4.98, 0.134], [2.519, 9.839, 11.178], [6.397, 2.584, 2.394], [2.192, 0.957, 4.524], [4.762, 1.838, 4.811], [10.721, 11.288, 7.626], [6.139, 5.654, 1.506], [9.965, 5.226, 2.834], [2.668, 3.742, 4.595], [4.609, 11.131, 9.693], [2.345, 3.58, 1.523], [4.663, 8.368, 5.282], [9.699, 7.493, 6.036], [0.367, 8.544, 1.016], [3.909, 11.201, 6.57]]}}, "structure_relaxed_by_dft": {"cubic_cell_side_angstrom": 11.493, "positions_angstrom": {"B": [[9.189, 7.833, 3.432], [4.126, 4.724, 0.112], [10.333, 4.878, 6.571], [9.28, 8.518, 11.137], [2.58, 6.463, 4.796], [7.147, 0.569, 9.393], [9.622, 6.686, 9.658], [0.978, 9.769, 8.919], [8.421, 2.474, 10.623], [5.815, 8.129, 2.76], [0.735, 6.6, 3.094], [0.068, 2.172, 1.41], [11.278, 7.74, 8.168], [9.662, 0.821, 5.377], [10.538, 1.972, 9.291], [7.828, 8.937, 1.569], [11.011, 3.637, 7.687], [7.098, 8.49, 6.515]], "O": [[4.659, 3.585, 11.042], [4.049, 3.22, 5.306], [7.917, 2.081, 2.372], [2.556, 10.822, 1.023], [10.584, 8.422, 0.046], [11.01, 8.045, 6.868], [6.202, 4.191, 2.206], [11.493, 5.489, 3.412], [5.105, 8.734, 3.755], [8.284, 7.835, 6.698], [9.03, 6.503, 3.158], [3.998, 9.87, 10.532], [3.554, 7.222, 5.369], [6.007, 7.831, 6.041], [9.81, 5.893, 5.88], [1.843, 7.013, 3.769], [8.957, 7.847, 9.991], [6.979, 9.836, 6.792], [5.609, 1.78, 1.244], [0.176, 4.627, 6.956], [2.851, 4.009, 3.01], [3.655, 1.105, 3.861], [9.8, 8.228, 4.593], [0.756, 3.348, 1.497], [4.938, 5.765, 0.443], [0.68, 8.428, 8.942], [0.239, 9.967, 1.799], [1.331, 0.136, 3.438], [3.976, 11.183, 8.203], [9.868, 1.445, 4.201], [3.07, 2.216, 1.075], [6.493, 8.891, 1.836], [7.642, 0.621, 8.12], [2.347, 5.19, 5.241], [6.216, 11.094, 9.687], [0.252, 7.332, 2.053], [8.428, 0.29, 5.66], [6.016, 2.193, 3.921], [9.287, 5.504, 10.232], [2.456, 0.236, 5.977], [8.726, 8.787, 2.599], [1.553, 10.39, 9.987], [5.033, 0.8, 6.05], [10.601, 6.676, 8.719], [9.466, 10.318, 7.55], [4.129, 9.726, 5.999], [0.643, 1.003, 1.023], [0.634, 10.512, 7.82], [7.994, 3.536, 11.376], [8.282, 9.178, 0.305], [11.44, 2.79, 8.625], [1.605, 2.492, 4.764], [7.533, 5.962, 0.727], [9.417, 3.912, 3.574], [1.798, 8.486, 0.237], [4.228, 1.022, 10.502], [10.729, 0.704, 6.26], [2.804, 4.758, 0.507], [9.734, 2.518, 10.235], [10.262, 2.146, 1.734], [5.86, 6.76, 2.678], [10.493, 0.661, 8.99], [9.685, 3.805, 7.209], [9.891, 4.983, 1.232], [7.521, 1.487, 10.329]], "Si": [[8.07, 10.993, 7.037], [1.222, 11.251, 1.861], [4.42, 2.095, 0.187], [9.342, 2.389, 3.017], [8.693, 4.985, 0.142], [2.518, 9.856, 11.202], [6.402, 2.587, 2.4], [2.175, 0.961, 4.538], [4.759, 1.835, 4.818], [10.758, 11.307, 7.627], [6.149, 5.661, 1.517], [9.979, 5.233, 2.837], [2.666, 3.747, 4.612], [4.603, 11.15, 9.708], [2.347, 3.586, 1.534], [4.666, 8.385, 5.285], [9.719, 7.504, 6.036], [0.362, 8.552, 1.024], [3.903, 11.215, 6.582]]}}, "run_times": ["melt and quench on the learned potential PET-MAD-S 1.6, 6 runs (97 to 102 atoms): 3,824 to 8,134 s each on 4 vCPUs (AMD EPYC, Intel Xeon).", "r²SCAN+rVV10 relaxation in VASP, 6 runs (97 to 102 atoms): 249 to 910 s each on 16 vCPUs (AMD EPYC, Intel Xeon).", "r²SCAN response to a field in VASP, 4 runs (97 to 102 atoms): 766 to 1,856 s each on 16 vCPUs (AMD EPYC, Intel Xeon).", "r²SCAN response to a field in VASP (again, by damped steps, as the Born charges had missed their sum rule), 2 runs (97 to 102 atoms): 1,019 to 1,504 s each on 16 vCPUs (AMD EPYC, Intel Xeon).", "r²SCAN+rVV10 force constants in VASP, 4 runs (97 to 102 atoms): 427 to 870 s each on 16 vCPUs (AMD EPYC, Intel Xeon).", "r²SCAN+rVV10 elastic constants in VASP, 6 runs (97 to 102 atoms): 722 to 1,145 s each on 16 vCPUs (AMD EPYC, Intel Xeon).", "HSE06 levels in VASP, 4 runs (97 to 102 atoms): 106 to 145 s each on 16 vCPUs (AMD EPYC, Intel Xeon).", "r²SCAN optical spectrum in VASP, 4 runs (97 to 102 atoms): 299 to 399 s each on 16 vCPUs (AMD EPYC, Intel Xeon)."]}